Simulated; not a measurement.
{"formula": "NiRuZnGe", "space_group": "Pmmm", "property": "Mössbauer parameters", "of": {"nucleus": "99Ru"}, "method": {"name": "r²SCAN", "program": "dft", "known_error": "In our tests its isomer shifts missed 11 measured ones by 0.06 mm/s on average, of a range of 1.9."}, "notes": ["The parameters are for atoms at rest. Velocities are for the γ ray of 89.4 keV. The coupling is eQVzz, for the excited level's tabulated quadrupole moment Q of +231 mb (Stone, IAEA, INDC(NDS)-0833, 2021).", "The isomer shift is against Ru metal, from the density at the nucleus by a straight line that is fitted to the measured shifts of 11 sites. Four of those are complex ions, which we calculated in salts of our own choice. We haven't compared this nucleus's calculated couplings with measured ones."], "values": {"sites": {"Ru": {"isomer_shift_mm_per_s": -0.62, "quadrupole_coupling_mm_per_s": -0.4, "Vzz_1e21_V_per_m2": -5.23, "asymmetry": 0.5, "Vzz_axis": "along c"}}}, "structure": {"cell": {"a": 3.046, "b": 4.038, "c": 4.131}, "sites": [["Ni", "1a", 0, 0, 0], ["Ru", "1g", 0, 0.5, 0.5], ["Zn", "1f", 0.5, 0.5, 0], ["Ge", "1d", 0.5, 0, 0.5]], "relaxed_in": "r²SCAN", "starting_structure": "a calculated one from the Alexandria database"}, "ground_state": {"method": "r²SCAN", "program": "dft", "energy_above_hull_meV_per_atom": 72, "magnetic_order": "none"}, "notes_on_the_results": {"notes": ["By Löwdin's projections, Ru's d orbitals hold 7.76 electrons, and dxy + dx²−y² − (dxz + dyz)/2 − dz² is −0.26, with z along the axis of Vzz. These counts move charge from anions to cations, so they compare only between sites with like neighbours, and to about 0.03 electron. A positive imbalance makes Vzz more positive, but uneven p orbitals, which aren't counted, often outweigh it."]}, "run_times": {"this_property": ["r²SCAN single point with electric field gradients, 2 runs (4 atoms): 33 s (7,448 k-points) and 86 s (19,760 k-points) on 16 vCPUs (Intel Xeon).", "r²SCAN single point (4 atoms, 4,224 k-points): 93 s on 4 vCPUs (Intel Xeon).", "Together these used 38 vCPU-minutes."]}}